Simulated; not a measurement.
{"formula": "NdP5", "space_group": "P2_1/m", "property": "relaxed structure and formation energy", "method": {"name": "r²SCAN", "program": "our DFT code", "known_error": "On compounds of trivalent lanthanides with 4f in the core in our tests, it missed measured volumes by 1.5% and five formation enthalpies by 0.1 eV per atom on average. Its competing phases and elements may have used any of our builds. Put on one zero, their energies agreed within 0.13 meV per atom in nine of ten, but about one magnetic run in fifty ended in another state."}, "notes": ["A learned potential took the relaxation's first steps, and DFT finished it. No distortion of lower symmetry was looked for, except any that an order of spins or orbitals brings, so the crystal may be unstable against one.", "The hull is built from a list of measured and predicted phases of these elements, in the same method. Most of those were relaxed by a learned potential and then loosely by DFT, which in a few left the potential's cell as it was.", "A label such as P1 counts that element's sites, in the structure's order.", "The formation energy is relative to double hcp Nd and black P (measured enthalpies usually start from red P or else from white P, which lies higher).", "Our list of phases has no other structure of this formula, so none was compared.", "Nd is calculated as trivalent, with its 4f electrons held in the core, so their moment and levels are left out. Its PAW file is pslibrary's, regenerated with an added f projector that was set by agreement with VASP.", "Holding 4f in the core leaves false steps in formation energy from one lanthanide to the next. The energy above the hull mostly cancels these steps. A frozen 4f shell overstates the lanthanides' contraction. In our r²SCAN tests against measured cells, insulators' volumes were typically 2% too large with Pr or Nd and 1 to 2% too small with Dy to Tm, against 0.5% too large with Y, La or Lu."], "caution": "Some of these results are doubtful; see the notes after them.", "structure": {"cell": {"a": 5.06, "b": 9.58, "c": 5.471, "beta": 102.19}, "sites": [["Nd", "2e", 0.0084, 0.25, 0.3491], ["P", "2e", 0.2924, 0.25, 0.9011], ["P", "4f", 0.2946, 0.5303, 0.4014], ["P", "4f", 0.3858, 0.5901, 0.0481]], "relaxed_in": "r²SCAN", "before_relaxation": {"source": "a calculated one from the Materials Project", "space_group": "P2_1/m", "cell": {"a": 5.061, "b": 9.565, "c": 5.463, "beta": 102.15}, "sites": [["Nd", "2e", 0.0085, 0.25, 0.3495], ["P", "2e", 0.2938, 0.25, 0.9022], ["P", "4f", 0.2956, 0.5304, 0.4013], ["P", "4f", 0.3862, 0.5899, 0.0482]]}}, "values": {"formation_energy_eV_per_atom": -0.662, "energy_above_hull_meV_per_atom": 0, "band_gap_eV": 0.18, "gap_is_direct": false, "least_direct_gap_eV": 1.03, "density_g_per_cm3": 3.83, "volume_Å3_per_atom": 21.6, "magnetic_order_without_4f_moments": "none", "dimensions_of_bonding": 3, "is_polar": false, "nearest_neighbours_Å": {"P–P": 2.16, "Nd–P": 3.04}, "neighbours": {"Nd": "8 P (4 at 3.04, 1 at 3.06 and 3 at 3.09 Å) [1 more P at 3.92 Å]", "P1": "2 P at 2.21 Å (88° apart) and 2 Nd at 3.06 and 3.09 Å", "P2": "2 P at 2.16 and 2.21 Å (99° apart) and 2 Nd at 3.04 and 3.09 Å", "P3": "3 P (1 at 2.16, 1 at 2.20 and 1 at 2.21 Å) and 1 Nd at 3.04 Å"}, "lowest_mixture_of_other_formulas": [{"formula": "NdP7", "space_group": "P2_1/c", "share_of_atoms": 0.889, "formation_energy_eV_per_atom": -0.484, "structure_is_by_analogy": true}, {"formula": "NdP", "space_group": "Fm-3m", "share_of_atoms": 0.111, "formation_energy_eV_per_atom": -1.793, "structure_is_from": "the Materials Project"}], "energy_above_that_mixture_meV_per_atom": -33}, "notes_on_the_results": {"notes": ["With a gap as narrow as this crystal's, r²SCAN can put the wrong valley lowest, as it does in Ge.", "Through its 8 P, Nd shares edges with 2 Nd, and corners with 2 Nd.", "No moments survive from a start with parallel spins.", "The band gap is indirect, from the zone-boundary point k = (0.5, 0, 0) to the zone-boundary point k = (0, 0, 0.5). The least direct gap lies at the zone-boundary point k = (0, 0, 0.5). Here k is in the reciprocal axes of the conventional cell.", "In r²SCAN, a gap as narrow as this crystal's is often half the real one, or less."]}, "run_times": {"relaxation_and_ground_state": ["Our DFT code, r²SCAN single point, 5 runs (12 atoms): from 13 s (40 k-points, spin-polarised) to 23 s (168 k-points) on 4 vCPUs, summing to 88 s.", "Our DFT code, r²SCAN relaxation (12 atoms, 90 k-points, 8 steps): 10 s on 16 vCPUs (AMD EPYC).", "Our DFT code, r²SCAN single point with band energies (12 atoms, 84 k-points, bands at 174 k-points): 9 s on 16 vCPUs (AMD EPYC).", "Our DFT code, r²SCAN single point with band energies (12 atoms, 84 k-points, bands at 30 k-points): 14 s on 4 vCPUs (AMD EPYC).", "Together these used 12 vCPU-minutes."]}}